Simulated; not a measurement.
{"formula": "Rh5Ga6", "space_group": "Immm", "property": "Bader charges", "method": {"name": "r²SCAN, with Bader's analysis of the density", "program": "our DFT code", "known_error": "In our tests on over 100 crystals, our DFT code's and VASP's mean charges of an element differed by 0.01 e in the median, and by about 0.3 e at most, in perchlorates, where our DFT code's match a calculation with all the electrons."}, "notes": ["Sites are numbered by element in the order of the structure's list, and are given only where an element's atoms differ by 0.05 e or more.", "A Bader charge is not an oxidation state: in a salt it's usually smaller, and in an alloy it also counts how the atoms share the space.", "Our own script averages the atoms' charges, and gives any maximum of the density on a bond between two like atoms of a non-metal or metalloid to those atoms.", "Electrons between the atoms, as in an electride, count as an atom's unless the density has a maximum there."], "values": {"mean_charges_e": {"Rh": -0.73, "Ga": 0.61}, "charges_of_unlike_sites_e": {"Rh1": -0.82, "Rh2": -0.83, "Rh3": -0.58}, "mean_basin_volumes_Å3": {"Rh": 16.9, "Ga": 12.2}}, "structure": {"cell": {"a": 4.24, "b": 5.828, "c": 12.732}, "sites": [["Rh", "2a", 0, 0, 0], ["Rh", "4i", 0, 0, 0.3271], ["Rh", "4j", 0.5, 0, 0.1608], ["Ga", "4h", 0, 0.2311, 0.5], ["Ga", "8l", 0, 0.2599, 0.1612]], "relaxed_in": "r²SCAN", "starting_structure": "a calculated one from the Alexandria database"}, "ground_state": {"method": "r²SCAN", "program": "our DFT code", "energy_above_hull_meV_per_atom": 10, "magnetic_order": "none"}, "run_times": {"this_property": ["Our DFT code, r²SCAN single point with Bader charges (11 atoms, 540 k-points): 34 s on 4 vCPUs (AMD EPYC)."]}}